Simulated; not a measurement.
{"formula": "V5Mo2Cr2", "space_group": "P-1", "property": "orbital make-up of the electronic states", "method": {"name": "r²SCAN, with Löwdin's projections of the states", "program": "our DFT code", "known_error": "In our tests on 61 crystals, our DFT code and VASP agreed within 0.05 eV on a centre and 1 point on a share nine times in ten, but another choice of orbitals often changes a share by 10 to 60% of itself, and typically moves a centre by 0.1 eV, or by 0.3 for an early metal's d and 0.7 for a metal's p."}, "notes": ["Our DFT code projects the states on free atoms' orbitals, made orthogonal by Löwdin's method, and our own script averages over energy, so counts and shares are approximate.", "A shell's centre is the mean energy of the middle 80% of its filled states, over all its element's atoms, and its marks are the means around their 10% and 90% points. Its count includes its share of the bonds, so a formally empty shell has one too.", "Energies are from the Fermi level, and states are counted down to −17 eV. A shell may have gaps between its marks, so its centre is a mean and needn't be a level. Weight in a distant band can pull a mark far out, and the centre too.", "Densities of states are of both spins, and are converged to about 5%, except beside narrow peaks and in dips. Those at the Fermi level are averaged over about 0.1 eV, so beside a steep edge they take in its tail.", "The rest of the states lies in shells that aren't named, such as most elements' outer s, or in no orbital, as between the atoms. Most metals' empty p shells aren't projected on, so their neighbours' counts and shares take in part of that weight.", "The remaining notes are on the crystal's structure and ground state.", "r²SCAN puts the magnetic metals Cr, Fe and Co too low in energy beside many of their compounds, so one that has been made can seem unstable, most of all where that element is among its competing phases."], "caution": "The crystal's structure or ground state is in some doubt; see the notes after the results.", "values": {"filled_shells": {"V 3d": {"electrons_per_atom": 3.9, "centre_eV": -1.47, "lower_mark_eV": -3.3, "upper_mark_eV": -0.3}, "Mo 4d": {"electrons_per_atom": 5.4, "centre_eV": -2.46, "lower_mark_eV": -4.0, "upper_mark_eV": -0.7}, "Cr 3d": {"electrons_per_atom": 5.1, "centre_eV": -1.81, "lower_mark_eV": -3.3, "upper_mark_eV": -0.5}}, "states_at_the_fermi_level_per_eV_per_atom": 1.05, "mean_states_per_eV_per_atom_in_ranges_from_the_fermi_level": {"−1.5 to 0 eV": 1.45, "−0.3 to 0 eV": 1.26, "0 to 0.3 eV": 0.79, "0 to 1.5 eV": 0.69}, "shares_at_the_fermi_level_percent": {"V 3d": 61, "Cr 3d": 16, "Mo 4d": 9, "the rest": 13}, "states_at_the_fermi_level_per_eV_per_atom_of_its_element": {"V 3d": 1.15, "Mo 4d": 0.43, "Cr 3d": 0.76}}, "structure": {"cell": {"a": 2.624, "b": 6.504, "c": 7.274, "alpha": 99.83, "beta": 89.71, "gamma": 96.98}, "sites": [["V", "1a", 0, 0, 0], ["V", "2i", 0.1026, 0.3311, 0.5514], ["V", "2i", 0.4458, 0.3285, 0.2267], ["Mo", "2i", 0.2215, 0.6726, 0.1159], ["Cr", "2i", 0.3367, 0.9955, 0.6592]], "relaxed_in": "r²SCAN", "starting_structure": "a calculated one from the Alexandria database"}, "ground_state": {"method": "r²SCAN", "program": "our DFT code", "energy_above_hull_meV_per_atom": 75, "magnetic_order": "antiferromagnetic"}, "notes_on_the_results": {"notes": ["Within 1.5 eV of the Fermi level the density of states, per eV and atom and averaged over about 0.1 eV, is highest (1.52) at −0.80 eV. Within 1.5 eV of the Fermi level it is lowest (0.44) at +0.95 eV.", "The remaining notes are on the crystal's structure and ground state.", "Only some starts reach its moments, and DFT often gives such a metal moments that the real one lacks, so this one's may not be real."]}, "run_times": {"this_property": ["Our DFT code, r²SCAN single point with density of states (18 atoms, 210 k-points, 1,287-point k-mesh for the density of states, spin-polarised): 4.1 min on 16 vCPUs (AMD EPYC)."]}}